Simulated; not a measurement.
{"formula": "Ag3Au3Ga2", "space_group": "Cmcm", "property": "electric field gradients and quadrupole couplings", "method": {"name": "r²SCAN", "program": "dft", "known_error": "These runs use's own PAW data, which differ from the ground state's."}, "notes": ["The gradients are for atoms at rest. Vzz is the tensor's principal value of largest size. A coupling is the size of eQVzz/h, for the isotope's tabulated quadrupole moment Q (Stone, IAEA, INDC(NDS)-0833, 2021). A site's number counts its element's sites in the structure's order.", "Spin–orbit coupling is left out, which can move the gradients at and beside Au. In our tests it moved some heavy elements' by next to nothing, and Bi's in Bi₂Se₃ by over half."], "caution": "Some of these results are doubtful; see the notes after them.", "structure": {"cell": {"a": 4.347, "b": 9.656, "c": 13.584}, "sites": [["Ag", "4c", 0, 0.2183, 0.25], ["Ag", "8f", 0, 0.4358, 0.1011], ["Au", "4c", 0, 0.9257, 0.25], ["Au", "8f", 0, 0.1186, 0.0583], ["Ga", "8f", 0, 0.2583, 0.6121]], "relaxed_in": "r²SCAN", "starting_structure": "a calculated one from the Alexandria database"}, "values": {"sites": {"Ag1": {"Vzz_1e21_V_per_m2": 4.41, "asymmetry": 0.86}, "Ag2": {"Vzz_1e21_V_per_m2": 3.41, "asymmetry": 0.04}, "Au1": {"Vzz_1e21_V_per_m2": -5.49, "asymmetry": 0.06, "Vzz_axis": "along b (towards a neighbouring Ag)", "isotope": "197Au", "quadrupole_coupling_size_MHz": 72.6, "highest_NQR_line_MHz": 36.3}, "Au2": {"Vzz_1e21_V_per_m2": -9.54, "asymmetry": 0.61, "Vzz_axis": "at 59° to its shortest bond (to Ga)", "isotope": "197Au", "quadrupole_coupling_size_MHz": 126, "highest_NQR_line_MHz": 66.9}, "Ga": {"Vzz_1e21_V_per_m2": 4.8, "asymmetry": 0.46, "isotope": "69Ga", "quadrupole_coupling_size_MHz": 19.8, "highest_NQR_line_MHz": 10.3}}}, "ground_state": {"method": "r²SCAN", "program": "dft", "energy_above_hull_meV_per_atom": 60, "magnetic_order": "none"}, "notes_on_the_results": {"notes": ["At Au1, a coarser mesh of k-points changes the gradient by 13%.", "At Au2, a coarser mesh of k-points changes the gradient by 10%.", "By Löwdin's projections in the DFT code, Au1's d orbitals hold 9.71 electrons, and dxy + dx²−y² − (dxz + dyz)/2 − dz² is +0.03, with z along the axis of Vzz; Au2's d orbitals hold 9.66 electrons, and dxy + dx²−y² − (dxz + dyz)/2 − dz² is −0.01, with z along the axis of Vzz. These counts move charge from anions to cations, so they compare only between sites with like neighbours, and to about 0.03 electron. A positive imbalance makes Vzz more positive, but uneven p orbitals, which aren't counted, often outweigh it.", "The gradient at Au1 and Au2 is less sure than the known error says. Those of linear gold(I) were 11 to 38% too small, and those of square-planar gold(III) up to 1.9 mm/s off, most of all where the measured one is near zero.", "At Ag1, Ag2 and Ga, a coarser mesh of k-points may change the gradient by up to a quarter, or by 0.04 × 10²¹ V/m² where it is small.", "Where the asymmetry is near 1, Vzz's sign and axis say little."]}, "run_times": {"this_property": ["r²SCAN single point with electric field gradients (16 atoms, 768 k-points): 49 s on 16 vCPUs (Intel Xeon).", "r²SCAN single point with electric field gradients on a coarser k-mesh as a check (16 atoms, 324 k-points): 2.0 min on 4 vCPUs (Intel Xeon).", "r²SCAN single point (16 atoms, 324 k-points): 36 s on 16 vCPUs (Intel Xeon).", "Together these used 31 vCPU-minutes."]}}